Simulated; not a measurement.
{"formula": "Sc3ZnO", "space_group": "Pm-3m", "property": "surface energy and work function", "of": {"face": "(1 1 1)", "termination": "half a plane of O, with Sc3Zn at 1.25 Å beneath it as cut"}, "method": {"name": "r²SCAN on a slab", "program": "dft", "known_error": "In our r²SCAN tests, work functions were 0.2 eV too low on average and up to 0.7 (37 faces of 16 crystals), and five elements' mean surface energies within 21% of measurement; compounds' are untested."}, "notes": ["The surface stress is rough: in our test on one face of a metal, it went from 0.8 to 1.9 N/m with the mesh and the thickness.", "The cut leaves half of one plane on each side, and a face that ends in a whole plane can have very different values.", "The cut breaks 18.3 Sc–Sc (3.07 Å), 18.3 Sc–Zn (3.07 Å) and 9.2 Sc–O (2.17 Å) bonds per nm², for the two new faces together.", "The slab is bare and stoichiometric. A learned potential (PET-OMat) chose its cut and starting positions, from which r²SCAN relaxed it. A reconstruction may have been missed, and no other thickness was tried."], "structure": {"cell": {"a": 4.346}, "sites": [["Sc", "3c", 0, 0.5, 0.5], ["Zn", "1a", 0, 0, 0], ["O", "1b", 0.5, 0.5, 0.5]], "relaxed_in": "r²SCAN", "starting_structure": "a calculated one from the Open Quantum Materials Database", "slab": {"atoms": 60, "thickness_A": 15.1, "surface_cell": {"a": 6.15, "b": 10.65, "gamma": 90.0}}}, "values": {"surface_energy_J_per_m2": 1.56, "work_function_eV": 4.14, "tensile_surface_stress_averaged_over_directions_N_per_m": 0.9, "outer_atoms_move_out_from_slab_middle_A": {"O": -0.26}}, "ground_state": {"method": "r²SCAN", "program": "dft", "energy_above_hull_meV_per_atom": 0, "magnetic_order": "none"}, "notes_on_the_results": {"notes": ["Another cut of this face gives 1.57 J/m², as the mean of its two sides."]}, "run_times": {"this_property": ["The learned potential PET-OMat, first guess at the structure, which DFT may not use (5 atoms): 9 s on 4 vCPUs (AMD EPYC).", "The learned potential PET-OMat, screening and relaxations of candidate slabs, 3 runs (at most 112 atoms): from 54 s (1 face) to 88 s (7 faces) on 16 vCPUs, summing to 3.6 min.", "r²SCAN relaxation in a fixed cell (20 atoms, 81 k-points, cell with vacuum, 4 steps): 47 s on 4 vCPUs (Intel Xeon 6975P-C).", "r²SCAN single point, 3 runs: from 11 s (5 atoms, 2,535 k-points) to 46 s (20 atoms, 169 k-points, cell with vacuum) on 4 vCPUs (Intel Xeon), summing to 96 s.", "r²SCAN single point (10 atoms, 1,404 k-points): 36 s on 16 vCPUs (AMD EPYC).", "r²SCAN relaxation in a fixed cell, 4 runs (cell with vacuum): from 26 s (25 atoms, 54 k-points, 4 steps) to 1.7 min (60 atoms, 24 k-points, 6 steps) on 16 vCPUs (AMD EPYC), summing to 3.2 min.", "r²SCAN single point, 4 runs (cell with vacuum): from 27 s (30 atoms, 81 k-points) to 1.7 min (60 atoms, 54 k-points) on 16 vCPUs (AMD EPYC), summing to 3.5 min.", "r²SCAN single point (5 atoms, 2,106 k-points): 37 s on 4 vCPUs (AMD EPYC).", "Together these used 3.1 vCPU-hours.", "These runs were for 5 cuts of its faces together."]}}